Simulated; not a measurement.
{"formula": "C12H12CuN2O6S", "space_group": "C2/c", "property": "refractive index and optical absorption", "method": {"name": "r²SCAN+rVV10 by independent particles, moved to HSE06's gap, without excitons, local fields, phonons or spin–orbit coupling", "program": "dft", "known_error": "We have no test on magnets, and in our tests on 54 other crystals with direct gaps over 1.2 eV, it missed the refractive index measured below the gap by 3% on average."}, "notes": ["In a magnet one shift for all transitions is crude, and those within an ion's own shell, which colour many such crystals, are missing. Local fields would lower the index and the absorption most for light polarised perpendicular to its chains.", "The onsets share the error of HSE06's gap. In our tests on nine magnetic oxides of copper, HSE06's gap was always wider than the measured one, by 1.4 eV on average.", "Coordinates of k are in the reciprocal axes of the conventional cell.", "The remaining notes are on the crystal's structure and ground state.", "r²SCAN binds monovalent Cu in oxides too weakly against divalent Cu and the metal, by about 0.1 eV for each Cu atom in our test against measurement. So it makes Cu₂O unstable against CuO and Cu, though the real one is stable.", "Without a U, the gap in r²SCAN+rVV10 of a compound with moments on an open d shell can be several times too narrow.", "r²SCAN+rVV10 can choose the wrong magnetic order, or give one to a crystal that really has none."], "caution": "The crystal's structure or ground state is in some doubt; see the notes after the results.", "structure": {"cell": {"a": 14.703, "b": 13.683, "c": 7.009, "beta": 112.01}, "sites": [["N", "8f", 0.0917, 0.1865, 0.2632], ["H", "8f", 0.0832, 0.1492, 0.7544], ["H", "8f", 0.093, 0.4085, 0.1238], ["H", "8f", 0.0908, 0.4578, 0.325], ["H", "8f", 0.1882, 0.3866, 0.7194], ["H", "8f", 0.2139, 0.2624, 0.2758], ["H", "8f", 0.2362, 0.051, 0.7727], ["Cu", "4e", 0, 0.2956, 0.25], ["C", "8f", 0.047, 0.08, 0.7538], ["C", "8f", 0.0494, 0.0982, 0.2562], ["C", "8f", 0.0981, 0.0093, 0.2597], ["C", "8f", 0.183, 0.1901, 0.2706], ["C", "8f", 0.1952, 0.0153, 0.2692], ["C", "8f", 0.2374, 0.1056, 0.2737], ["O", "8f", 0.0408, 0.3044, 0.6269], ["O", "8f", 0.0788, 0.4289, 0.8926], ["O", "8f", 0.1007, 0.3937, 0.2693], ["S", "4e", 0, 0.6361, 0.25]], "relaxed_in": "r²SCAN+rVV10", "starting_structure": "a measured one from the Crystallography Open Database"}, "values": {"refractive_index_at_long_wavelengths": 1.77, "electronic_permittivity": 3.13, "refractive_index_at_589_nm": 1.81, "refractive_index_at_589_nm_by_polarisation": {"perpendicular to the ab plane": 1.54, "along b": 1.88, "along a": 2.0}, "birefringence_at_long_wavelengths": 0.404, "birefringence_at_589_nm": 0.46, "abbe_number": 23, "onset_of_direct_absorption_at_1_per_μm_eV": 4.28, "onset_above_band_gap_eV": 0.74, "onset_of_direct_absorption_at_10_per_μm_eV": 4.76, "direct_absorption_at_589_nm_per_μm": 0, "efficiency_of_an_ideal_solar_cell_0.5_μm_thick_by_direct_absorption_percent": 0.1}, "ground_state": {"method": "r²SCAN+rVV10", "program": "dft", "energy_above_hull_meV_per_atom": 188, "magnetic_order": "ferromagnetic", "kind_of_order_is_decided_in_this_method": false}, "notes_on_the_results": {"notes": ["Every transition is moved up by 1.72 eV, which makes the least direct gap 3.72 eV, as in HSE06. The band gap in HSE06 is 3.54 eV, and without phonons nothing is absorbed between the two.", "The transition across r²SCAN+rVV10's least direct gap, at the zone-boundary point k = (0, 0, 0.5), is forbidden or nearly so: its Kane energy 2|p|²/m is under 0.01 eV. The first transition at that point whose mean Kane energy is 1 eV or more lies 1.16 eV higher.", "Direct absorption that is under 1 per μm, but can still matter in a thick piece, begins at the least direct gap of 3.72 eV.", "Some polarisation reaches 1 per μm at 3.72 eV, and each has done so by 4.37 eV. But they don't all reach it at once until 4.61 eV.", "Up to 11 eV, the mean ε₂, smoothed by 0.1 eV, has peaks of 6.6 at 5.4 eV, 2.3 at 6.4 eV, 0.97 at 8.8 eV and 1.1 at 9.4 eV.", "The remaining notes are on the crystal's structure and ground state.", "The magnetic order is undecided, since the lowest states are too close to rank with confidence."]}, "run_times": {"this_property": ["HSE06 single point with band energies (68 atoms, 12 k-points, bands at 4 k-points, spin-polarised): 53 s on 32 vCPUs (AMD EPYC).", "r²SCAN+rVV10 single point with independent-particle optics (68 atoms, 75 k-points, 293 bands, k·p interpolation between the k-points, spin-polarised): 1.8 min on 16 vCPUs (AMD EPYC).", "r²SCAN+rVV10 single point with independent-particle optics (68 atoms, 75 k-points, 1 k-point for the optics, 87 empty bands, spin-polarised): 2.0 min on 16 vCPUs (AMD EPYC).", "Together these used 90 vCPU-minutes."]}}